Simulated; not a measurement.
{"formula": "YGaO3", "space_group": "Pnma", "property": "barrier to an ion's migration", "of": {"ion": "O", "charge": -2, "mechanism": "vacancy", "path": "the easiest"}, "method": {"name": "r²SCAN in a supercell, on paths from nudged elastic bands in the learned potential PET-MAD", "program": "The DFT code, with UPET 0.3.1 and ASE 3.30 for the paths", "known_error": "For doubly charged ions in crystals without moments we have compared only four barriers with measurements, which plain r²SCAN missed by 0.1 to 0.3 eV, three of them too low."}, "notes": ["The barrier is the least energy, above the lowest form of one isolated vacancy, at which the hops that were found join into an endless path. The energy to make the vacancy, its binding to other defects, and zero-point motion are left out.", "The supercell has 80 atoms and repeats every 10.5 Å, with the crystal's lattice held. The vacancy is made by removing O²⁻, against a uniform background charge, so no polaron goes with it.", "The potential's own figures come from structures that the learned potential PET-MAD relaxed and DFT didn't. The potential was trained on r²SCAN, and has no notion of charge.", "Within one search, any second potential only recalculates the energies, with no atom moved, and its figures aren't given here.", "An element's sites are numbered in the order in which the structure lists them.", "The search follows a limited number of forms and hops, and can miss a lower path.", "Fixed settings of the search for hops, unless a run says otherwise: BFGS relaxes the defect's forms to 0.015 eV/Å or for 150 steps, whichever comes first. Each hop is first relaxed halfway along, in up to 5 of the roomiest ways past the atoms in between. Only hops that may bear on a barrier, and a few more, get a band, by one of those ways. Another way gets one only if its middle lies below that band's top, so a lower way can be missed. A band starts with 5 to 9 images between its ends, and has springs of 1 eV/Å² and the improved tangent. FIRE moves it to 0.3 eV/Å or for 25 steps, and then, with its top image climbing and looser limits for the others, to 0.04 eV/Å or for 80 steps. A band that passes a resting place is split there. A top image that hasn't settled is then moved on its own, by BFGS. A hop is given up if its ends relax to other places, if over 0.12 eV/Å is left on its top image, or if an atom jumps over 2.2 Å between images. In a larger cell BFGS relaxes each form and saddle to 0.01 eV/Å or for 110 steps, with a saddle kept from moving along its band. Any band still running 120 minutes into the search is stopped, and so is any relaxation at 180 minutes.", "Fixed settings of DFT's correction of a hop: it takes up to 10 quasi-Newton steps, which start from the potential's force constants and move no atom over 0.2 Å. They end once the next is predicted to change the energy by under 0.02 eV, or 0.06 after the last that is allowed, and that change is added. A saddle whose first forces reach 0.15 eV/Å (rms) is also tested by a step off it, if any step is left.", "The remaining notes are on the crystal's structure and ground state.", "The gap in r²SCAN is typically 20 to 30% too narrow, by our tests."], "caution": "Some of these results are doubtful; see the notes after them.", "values": {"barrier_eV": 0.61, "path_crosses_the_crystal": "in the bc plane", "hops_calculated_in_DFT": [{"between": "O2 and O1", "length_Å": 2.76, "saddle_above_the_lowest_form_eV": 0.52}, {"between": "O2 and O2", "length_Å": 2.81, "saddle_above_the_lowest_form_eV": 0.61}, {"between": "O2 and O2", "length_Å": 2.83, "direction": "in the ac plane", "saddle_above_the_lowest_form_eV": 0.64}, {"between": "O2 and O1", "length_Å": 2.77, "saddle_above_the_lowest_form_eV": 0.71}, {"between": "O2 and O1", "length_Å": 2.86, "saddle_above_the_lowest_form_eV": 0.82}, {"between": "O2 and O1", "length_Å": 2.83, "saddle_above_the_lowest_form_eV": 0.94}], "energy_above_the_lowest_form_eV": {"O2": 0.0, "O1": 0.07}, "neighbours_of_the_moving_ion": {"at_the_limiting_saddle": "1 Ga at 1.84 Å and 2 Y at 2.24 to 2.34 Å", "nearest_other_atom_there": "O at 2.55 Å", "nearest_Ga_there_had_they_not_moved": "1.67 Å", "nearest_Ga_when_it_is_on_its_lattice_site": "2 at 1.99 Å"}, "by_the_learned_potential_alone": {"barrier_without_size_correction_eV": null, "energies_along_the_limiting_hop_without_size_correction_eV": [0.0, 0.31, 0.77, 1.1, 0.3, 0.31, 0.31, 0.62, 0.03], "limiting_hop_bows_by_Å": 0.3}}, "structure": {"cell": {"a": 5.536, "b": 7.545, "c": 5.256}, "sites": [["Y", "4c", 0.0671, 0.25, 0.4821], ["Ga", "4a", 0, 0, 0], ["O", "4c", 0.4651, 0.25, 0.6057], ["O", "8d", 0.197, 0.5543, 0.6952]], "relaxed_in": "r²SCAN", "starting_structure": "a calculated one from the Materials Cloud three-dimensional crystals database, as copied in the data set Massive Atomic Diversity"}, "ground_state": {"method": "r²SCAN", "program": "dft", "energy_above_hull_meV_per_atom": 31, "magnetic_order": "none"}, "notes_on_the_results": {"notes": ["As the potential relaxes it in this supercell, without DFT, the vacancy is lowest at O2. It is 0.08 eV higher at O1. As DFT relaxed O2, an atom moved 0.9 Å, so its energy may be another form's.", "The barrier isn't corrected for the strain between the defect and its periodic copies, which is often worth 0.1 eV. The potential's correction, from a cell of 320 atoms (15.3 Å), wasn't applied, since the potential misses r²SCAN's energy for a form or saddle here by over 0.2 eV. By a sum over point charges, the charge's interaction with its copies makes the barrier too high by about 0.6 eV divided by the static permittivity, which wasn't calculated.", "In the potential, and before any correction for the cell's size, the limiting hop has a resting place on the way, 0.79 eV below the saddle.", "On the potential's vacancy and saddle, r²SCAN found forces of 0.72 eV/Å (rms). Relaxing them in r²SCAN moved atoms by up to 0.88 Å. That took 7 steps for the vacancy and 1 step for the saddle.", "Of 14 candidate hops, the potential has a finished band for 9. With no correction for the cell's size, it has the limiting hop's top at 1.10 eV. The lowest hops that this calculation left to the potential are one from O2 to O2, of 2.95 Å along b, with its top at 1.63 eV; one from O2 to O2, of 3.10 Å, at 1.99 eV; one from O1 to O1, of 3.16 Å in the ac plane, at 2.21 eV. Those with no finished band include one from O2 to O1, of 3.55 Å, whose roughly relaxed middle lies at 4.06 eV.", "The limiting hop has another hump, at 0.62 eV in the potential, which DFT didn't calculate, so the barrier may be higher.", "Joining hops into one network in all three directions takes 0.64 eV, by a calculation that rests partly on structures which only the potential relaxed.", "The potential's own barrier has no value, since the top of a hop that may decide the barrier changes from 1.10 to 0.00 eV between supercells of 80 and 320 atoms. Taken as they stand, its energies give 1.10 eV in this supercell."]}, "run_times": {"this_property": ["The learned potential PET-MAD, relaxations and nudged elastic bands for a vacancy's hops, then single points of the smaller cell in PET-OMat (79 atoms, at least 9 paths, minima and saddles relaxed again with 319 atoms): 11 min on 16 vCPUs (Intel Xeon).", "The learned potential PET-MAD, finite-difference Hessian to precondition DFT's steps, 8 runs (79 atoms): 52 to 98 s each on 4 vCPUs (AMD EPYC), summing to 9.4 min.", "r²SCAN single point, 29 runs (79 atoms, 1 k-point, charged cell): 13 to 48 s each on 4 vCPUs, summing to 14 min.", "Together these used 4.5 vCPU-hours."]}}